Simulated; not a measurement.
{"formula": "Bi3InO6", "space_group": "R-3", "property": "point defect", "of": {"defect": "Bi on In's site", "site": ["In", "3b", 0, 0, 0.5]}, "method": {"name": "DD-RSH-CAM supercell at one k-point, with the atoms held where r²SCAN left them after a search in PBEsol, and corrected for its size", "program": "VASP 6.6.1, with our DFT code for the band gap and the permittivities, and pydefect 0.10.1 for the correction", "known_error": "This sort of defect wasn't checked systematically, but donors' levels deeper than 0.1 eV were 0.4 eV from measured ones on average, and anion vacancies' 0.2 eV."}, "notes": ["Charges from +2 to 0 were calculated, in a supercell of 60 atoms whose images lie 10.3 Å apart. There, at one mean-value k-point, away from Γ, VASP relaxed twelve defect structures with PBEsol, and then, with r²SCAN, the best at each charge that the defect held. A relaxation stops, often at its first step in the second functional, once it is predicted to gain under 4 meV more in the first or 8 meV in the second, and that gain is counted. One that runs out of steps may have up to 50 meV left. The size correction (after Kumagai and Oba) uses a static permittivity of 15 to 28 by axis. Of two sites it is on the one that is lowest at a charge of +2, by 0.05 eV in PBEsol. Its other charges were started only there, and on another site its levels may differ.", "Only the nearest neighbours are listed, so longer bonds may be left out.", "In our tests on nine oxides of Zn, Cd or main-group metals, DD-RSH-CAM's gap was always wider than the measured one, by 0.7 eV on average. So this gap may be too wide, and levels may lie nearer one edge or both than is given.", "The remaining notes are on the crystal's structure and ground state.", "With spin–orbit coupling a gap in r²SCAN is usually too narrow, so it needn't be nearer the real one than the gap without."], "caution": "Some of these results are doubtful; see the notes after them.", "values": {"host_band_gap_eV": 4.01, "stable_charges": null, "transition_levels": [{"charges": "+2/0", "above_valence_band_eV": null, "below_conduction_band_eV": null}]}, "structure": {"cell": {"a": 10.327, "c": 10.749}, "sites": [["Bi", "18f", 0.05, 0.2571, 0.2031], ["In", "3a", 0, 0, 0], ["In", "3b", 0, 0, 0.5], ["O", "18f", 0.0202, 0.1725, 0.8715], ["O", "18f", 0.0562, 0.2017, 0.3936]], "relaxed_in": "r²SCAN", "starting_structure": "a calculated one from the Alexandria database"}, "ground_state": {"method": "r²SCAN", "program": "our DFT code", "energy_above_hull_meV_per_atom": 59, "magnetic_order": "none"}, "notes_on_the_results": {"notes": ["VASP then ran DD-RSH-CAM on three of the defect's structures and on the perfect cell, with the atoms held. Those are the states that were stable in r²SCAN or might become so, and the hybrid hasn't tested any other charge. The valence-band top is the perfect cell's highest level, moved by r²SCAN's step from its k-point to the true top, and the gap of 4.0 eV is DD-RSH-CAM's by our DFT code. These values leave out spin–orbit coupling, which narrows the ground state's gap by 0.23 eV. DD-RSH-CAM's share of exact exchange falls from 100% at short range to 19% at long range, which is the inverse of the crystal's electronic permittivity, and is half way between at 0.4 Å.", "The study in r²SCAN has these doubts. At a charge of +2, but for the move of the valence-band top to HSE06's, holes are bound hardly more deeply than in the perfect crystal, if at all, and may lie on the host. So that charge isn't counted. Whether a charge more positive than 0 is stable isn't known, since that turns on an energy that this method can't give. The hybrid ran only on its structures, so a level beside a charge of +2 isn't settled here either.", "As the Fermi level rises through the gap, the defect's charge seems to go from +2 to 0. (+2/0) isn't settled, and came out 1.43 eV above the valence-band top and 2.57 eV below the conduction-band bottom. It takes more than one electron at once (negative U), and there the charge +1 lies 0.32 eV higher. No negative state was found to be stable in the gap.", "Counting from the valence-band top, the study from r²SCAN's energies, in HSE06's gap of 3.4 eV, has (+2/0) at 0.94 eV. That puts (+2/0) 2.44 eV below HSE06's conduction-band bottom. Not all of that study's levels are settled.", "At a charge of +2, it has 6 O at 2.14 Å, where In had 6 O at 2.19 Å. At a charge of 0, it has 6 O at 2.35 Å, where In had 6 O at 2.19 Å.", "No run was made at a negative charge, since the search stops where PBEsol shows no level of the defect's own for more electrons, so such a state isn't ruled out.", "The remaining notes are on the crystal's structure and ground state.", "Without spin–orbit coupling, a wide gap in r²SCAN of an oxide of Bi is typically within about 10% of the measured edge of absorption."]}, "run_times": {"this_property": ["Our DFT code, r²SCAN DFPT permittivity and Born charges with their ground state (20 atoms, 54 k-points, further k-points of its own for the field's response): 16 s on 16 vCPUs (AMD EPYC).", "Our DFT code, RPA@r²SCAN dielectric matrix at one q-point with its ground state (20 atoms, 4 k-points, 1,381 empty bands, 150 eV screening cutoff): 28 s on 16 vCPUs (AMD EPYC).", "Our DFT code, DD-RSH-CAM single point (20 atoms, 54 k-points): 1.9 min on 16 vCPUs (AMD EPYC).", "Our DFT code, DD-RSH-CAM's screened stand-in single point with band energies (20 atoms, 54 k-points, bands at 3 k-points): 3.2 min on 16 vCPUs (AMD EPYC).", "Our DFT code, r²SCAN single point (20 atoms, 54 k-points): 14 s on 4 vCPUs (Intel Xeon Platinum 8488C).", "Our DFT code, HSE06 single point with band energies (20 atoms, 54 k-points, bands at 3 k-points): 2.9 min on 16 vCPUs (AMD EPYC).", "Our DFT code, r²SCAN single point with band energies (20 atoms, 81 k-points, bands at 4 k-points): 11 s on 4 vCPUs (Intel Xeon 6975P-C).", "Our DFT code, r²SCAN DFPT Γ-point phonons, permittivity and Born charges with their ground state (20 atoms, 54 k-points, further k-points of its own for the field's response): 74 s on 16 vCPUs (AMD EPYC).", "pydefect, finite-size charge corrections, 11 runs: 2 to 3 s each on 4 vCPUs, summing to 23 s.", "Its runs, timed or not, include those on the perfect crystal, and the semilocal search for the defect's structures."]}}